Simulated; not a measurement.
{"formula": "Cu2ZnGeS4", "space_group": "Pmn2_1", "property": "vacancy", "of": {"defect": "Cu vacancy", "charge": 0}, "method": {"name": "r²SCAN supercell, relaxed in a fixed cell", "program": "dft", "known_error": "In 25 pure metals the vacancy's energy was 0.3 eV from the measured one on average and up to 1.1 eV off, and five vacancies other than O's in compounds with a gap were 0.2 to 1.1 eV too low; no alloy or metallic compound was checked, and of magnetic compounds only two oxides, whose O vacancies were 0.3 and 0.9 eV too high."}, "notes": ["It is in a supercell of 64 atoms that repeats every 11.6 Å.", "In the compound the chemical potential of Cu is at most its element's, and wherever it is lower, the vacancy costs less by as much.", "This functional tends to spread holes that may really be localised, with a distortion and a deep level, and no starting structure was made to localise a single one.", "Only the neutral defect was calculated, though in a crystal with a gap a charged one may cost less.", "The remaining notes are on the crystal's structure and ground state.", "A real form can lie above another if it is made at high pressure or temperature. DFT can also misrank two forms, as r²SCAN puts rutile above anatase, and hcp Co above bcc.", "r²SCAN puts Cu's and Ag's filled d levels too high, so such a compound's gap is typically 0.6 to 1.1 eV too narrow, and can close."], "caution": "Some of these results are doubtful; see the notes after them.", "values": {"formation_energy_with_its_atom_put_in_its_element_eV": 0.53, "the_same_with_no_atom_moved_eV": 0.7, "element_as": "fcc Cu (space group Fm-3m)", "change_of_net_moment_muB": null}, "structure": {"cell": {"a": 7.414, "b": 6.482, "c": 6.17}, "sites": [["Cu", "4b", 0.2492, 0.17, 0], ["Zn", "2a", 0, 0.3437, 0.4924], ["Ge", "2a", 0, 0.6672, 0.9924], ["S", "2a", 0, 0.341, 0.8723], ["S", "2a", 0, 0.678, 0.3571], ["S", "4b", 0.2441, 0.8379, 0.8686]], "relaxed_in": "r²SCAN", "starting_structure": "a calculated one from the Materials Project"}, "ground_state": {"method": "r²SCAN", "program": "dft", "energy_above_hull_meV_per_atom": 6, "magnetic_order": "none"}, "notes_on_the_results": {"notes": ["Relaxing moves the nearest atoms: 4 S by 0.06 Å inwards on average.", "It has no moment in this cell, where both spins share an odd number of electrons equally, though a lone vacancy would have at least one unpaired. The crystal's gap in r²SCAN is 0.91 eV, and the vacancy leaves 1.0 holes in the valence band or near it. Electrons or holes crowd the band of so small a cell, and an estimate of that, 0.18 eV, has been taken off the energy. Even so, the vacancy's energy can lie 0.5 eV from a lone one's.", "A learned potential (PET-OMat) gave DFT its first guess, and found no other low minimum by pushing the atoms around this vacancy. Four further starting structures for DFT had a new bond between two of the vacancy's anions. Those gave no clearly lower form.", "The remaining notes are on the crystal's structure and ground state.", "The crystal lies 6 meV per atom above another structure of this formula, one from our own calculations in space group I-4."]}, "run_times": {"this_property": ["The learned potential PET-OMat, relaxations of a supercell with a vacancy (63 atoms, 1 defect position): 37 s on 16 vCPUs (AMD EPYC).", "r²SCAN relaxation in a fixed cell, 6 runs (2×2×2 k-mesh): from 36 s (63 atoms, 4 steps) to 66 s (63 atoms, 8 steps) on 16 vCPUs (AMD EPYC), summing to 5.5 min.", "r²SCAN single point, 12 runs (63 atoms): from 25 s (2×2×2 k-mesh) to 1.9 min (45 k-points) on 16 vCPUs (AMD EPYC), summing to 12 min.", "r²SCAN single point, 2 runs (16 atoms): 18 s (32 k-points) and 54 s (180 k-points) on 4 vCPUs (AMD EPYC).", "Together these used 4.8 vCPU-hours.", "Its runs, timed or not, include those on the perfect crystal, but not any shared ones behind its element's energy."]}}